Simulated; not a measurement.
{"formula": "NiPt6Cu5", "space_group": "P2/m", "property": "orbital make-up of the electronic states", "method": {"name": "r²SCAN, with Löwdin's projections of the states", "program": "our DFT code", "known_error": "In our tests on 61 crystals, our DFT code and VASP agreed within 0.05 eV on a centre and 1 point on a share nine times in ten, but another choice of orbitals often changes a share by 10 to 60% of itself, and typically moves a centre by 0.1 eV, or by 0.3 for an early metal's d and 0.7 for a metal's p."}, "notes": ["Our DFT code projects the states on free atoms' orbitals, made orthogonal by Löwdin's method, and our own script averages over energy, so counts and shares are approximate.", "A shell's centre is the mean energy of the middle 80% of its filled states, over all its element's atoms, and its marks are the means around their 10% and 90% points. Its count includes its share of the bonds, so a formally empty shell has one too.", "Energies are from the Fermi level, and states are counted down to −12 eV. A shell may have gaps between its marks, so its centre is a mean and needn't be a level. Weight in a distant band can pull a mark far out, and the centre too.", "Densities of states are of both spins, and are converged to about 5%, except beside narrow peaks and in dips. Those at the Fermi level are averaged over about 0.1 eV, so beside a steep edge they take in its tail.", "The rest of the states lies in shells that aren't named, such as most elements' outer s, or in no orbital, as between the atoms. Most metals' empty p shells aren't projected on, so their neighbours' counts and shares take in part of that weight.", "These states are calculated without spin–orbit coupling, which would split Pt 5d.", "The remaining notes are on the crystal's structure and ground state.", "r²SCAN can give a metal moments that are too large, or that the real one lacks, and can choose the wrong order."], "structure": {"cell": {"a": 4.491, "b": 5.5, "c": 6.544, "beta": 94.88}, "sites": [["Ni", "1a", 0, 0, 0], ["Pt", "2j", 0.5, 0.2489, 0], ["Pt", "4o", 0.16, 0.2494, 0.3301], ["Cu", "1b", 0, 0.5, 0], ["Cu", "2m", 0.3387, 0, 0.6637], ["Cu", "2n", 0.338, 0.5, 0.6643]], "relaxed_in": "r²SCAN", "starting_structure": "a calculated one from the Alexandria database"}, "values": {"filled_shells": {"Ni 3d": {"electrons_per_atom": 8.6, "centre_eV": -2.25, "lower_mark_eV": -4.5, "upper_mark_eV": -0.7}, "Pt 5d": {"electrons_per_atom": 9.1, "centre_eV": -3.14, "lower_mark_eV": -5.5, "upper_mark_eV": -0.6}, "Cu 3d": {"electrons_per_atom": 9.7, "centre_eV": -2.39, "lower_mark_eV": -4.3, "upper_mark_eV": -0.9}}, "states_at_the_fermi_level_per_eV_per_atom": 0.66, "mean_states_per_eV_per_atom_in_ranges_from_the_fermi_level": {"−1.5 to 0 eV": 1.64, "−0.3 to 0 eV": 0.98, "0 to 0.3 eV": 0.6, "0 to 1.5 eV": 0.36}, "shares_at_the_fermi_level_percent": {"Pt 5d": 47, "Cu 3d": 21, "Ni 3d": 14, "the rest": 18}, "states_at_the_fermi_level_per_eV_per_atom_of_its_element": {"Ni 3d": 1.15, "Pt 5d": 0.62, "Cu 3d": 0.33}}, "ground_state": {"method": "r²SCAN", "program": "our DFT code", "energy_above_hull_meV_per_atom": 26, "magnetic_order": "ferromagnetic"}, "notes_on_the_results": {"notes": ["Within 1.5 eV of the Fermi level the density of states, per eV and atom and averaged over about 0.1 eV, is highest (2.38) at the lower end of that range. Within 1.5 eV of the Fermi level it is lowest (0.21) at the upper end of that range."]}, "run_times": {"this_property": ["Our DFT code, r²SCAN single point with density of states (12 atoms, 336 k-points, 1,800-point k-mesh for the density of states, spin-polarised): 2.6 min on 16 vCPUs (AMD EPYC)."]}}